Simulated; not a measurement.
{"formula": "Cu2MgSnTe4", "space_group": "I-42m", "property": "surface energy and band edges", "of": {"face": "(0 0 1)", "termination": "half a plane of Cu, with 2 Te at 1.35 Å beneath it as cut"}, "method": {"name": "r²SCAN+rVV10 on a slab, with HSE06 for the band edges that are marked so", "program": "dft", "known_error": "In our tests on ten faces, ionisation energies were on average 0.4 eV off in HSE06 and 0.8 in r²SCAN, and up to 1.1 and 1.7 too low (MgO), and seven faces' affinities 0.3 and 0.4 eV off on average, and up to 0.9 and 1.2; the surface energy is untested."}, "notes": ["The cut leaves half of one plane on each side, and a face that ends in a whole plane can have very different values.", "The cut breaks 10.4 Cu–Te (2.57 Å) bonds per nm², for the two new faces together.", "The slab is bare and stoichiometric. A learned potential (PET-OMat) chose its cut and starting positions, from which r²SCAN+rVV10 relaxed it, with its middle held. A reconstruction may have been missed.", "The remaining notes are on the crystal's structure and ground state.", "The ground state's two gaps alone don't show whether spin–orbit coupling has inverted the bands.", "r²SCAN+rVV10 puts Cu's and Ag's filled d levels too high, so such a compound's gap is typically 0.6 to 1.1 eV too narrow, and can close.", "With spin–orbit coupling a gap in r²SCAN+rVV10 is usually too narrow, unless the bands are inverted, so it needn't be nearer the real one than the gap without."], "caution": "Some of these results are doubtful; see the notes after them.", "structure": {"cell": {"a": 6.197, "c": 12.299}, "sites": [["Cu", "4d", 0, 0.5, 0.25], ["Mg", "2a", 0, 0, 0], ["Sn", "2b", 0, 0, 0.5], ["Te", "8i", 0.2497, 0.2497, 0.1405]], "relaxed_in": "r²SCAN+rVV10", "starting_structure": "a calculated one from the Open Quantum Materials Database", "slab": {"atoms": 32, "thickness_A": 24.6, "surface_cell": {"a": 6.2, "b": 6.2, "gamma": 90.0}}}, "values": {"surface_energy_J_per_m2": 0.41, "ionisation_energy_eV": 4.78, "electron_affinity_eV": 4.38, "ionisation_energy_hse06_eV": 5.11, "electron_affinity_hse06_eV": 4.18, "gap_at_face_eV": 0.4, "tensile_surface_stress_averaged_over_directions_N_per_m": 0.1, "outer_atoms_move_out_from_slab_middle_A": {"Cu": -1.34}}, "ground_state": {"method": "r²SCAN+rVV10", "program": "dft", "energy_above_hull_meV_per_atom": 28, "magnetic_order": "none"}, "notes_on_the_results": {"notes": ["Relaxing moves Cu atoms by up to 1.3 Å, so the values are of a face that has rearranged, and may no longer end as it was cut.", "The values leave out spin–orbit coupling, which takes the crystal's gap from 0.40 to 0.24 eV, and can move both band edges. If it inverts the bands, the real face may have states that cross the gap."]}, "run_times": {"this_property": ["The learned potential PET-OMat, first guess at the structure, which DFT may not use (8 atoms): 7 s on 4 vCPUs (Intel Xeon).", "The learned potential PET-OMat, screening and relaxations of candidate slabs, 4 runs (at most 128 atoms): from 38 s (1 face) to 4.3 min (13 faces) on 16 vCPUs, summing to 7.2 min.", "r²SCAN+rVV10 relaxation in a fixed cell, 9 runs (cell with vacuum): from 29 s (32 atoms, 16 k-points, 2 steps) to 3.2 min (64 atoms, 8 k-points, 6 steps) on 16 vCPUs, summing to 12 min.", "r²SCAN+rVV10 single point, 10 runs: from 18 s (8 atoms, 128 k-points) to 6.6 min (48 atoms, 12 k-points, cell with vacuum) on 4 vCPUs, summing to 16 min.", "r²SCAN+rVV10 single point, 16 runs: from 27 s (32 atoms, 25 k-points, cell with vacuum) to 5.4 min (64 atoms, 40 k-points, cell with vacuum) on 16 vCPUs, summing to 29 min.", "r²SCAN+rVV10 single point with band energies, 3 runs (cell with vacuum): from 42 s (32 atoms, 25 k-points, bands at 16 k-points) to 5.0 min (64 atoms, 12 k-points, bands at 17 k-points) on 16 vCPUs (AMD EPYC), summing to 9.3 min.", "r²SCAN+rVV10 single point with band energies (8 atoms, 75 k-points, bands at 1 k-point): 9 s on 4 vCPUs (AMD EPYC).", "HSE06 single point with band energies (8 atoms, 75 k-points, bands at 2 k-points): 23 s on 16 vCPUs (AMD EPYC).", "HSE06 single point, 3 runs: from 37 s (8 atoms, 75 k-points) to 20 min (24 atoms, 9 k-points, cell with vacuum) on 16 vCPUs (AMD EPYC), summing to 29 min.", "HSE06 single point, 2 runs (48 atoms, 6 k-points, cell with vacuum): 69 min to 4.9 h each on 32 vCPUs (AMD EPYC).", "Together these used 217 vCPU-hours.", "These runs were for 5 cuts of its faces together."]}}